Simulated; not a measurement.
{"material": "amorphous Hf₀.₆La₀.₄O₁.₈ on monolayer WSe₂", "family": "amorphous insulators on monolayer channels", "design": {"channel": "WSe2", "host": "Hf", "guest": "La", "share": 0.4, "nitrogen": 0}, "what": "one cell of amorphous Hf₀.₆La₀.₄O₁.₈", "formula": "Hf21La14O63", "method": "Quenched from the melt with the learned potential PET-MAD, which also gave the vibrations, and relaxed with its cell in r²SCAN (our DFT code). The gap with vibrations is from one snapshot, so its difference from the gap at rest is noisy. A gap is at Γ. It passes over one filled level for every 20 anions, and up to as many empty ones that are spread over fewer than ten atoms. The optical permittivity is from r²SCAN in VASP.", "check_against_measurements": {"summary": "This method failed its check, against 20 barriers for holes by photoemission on MoS₂ and WS₂ of one or more layers. A change of insulator was 1.31 eV off (root mean square), where 0.5 was allowed and predicting no change gives 1.28. The values were 1.0 eV off, and the worst, one each of TiO₂ and ZnO, 2.5 eV. Three changes of channel on silica were 0.95 eV off, against 0.57. Six conduction edges by internal photoemission were from 0.4 eV too low to 1.4 eV too high. These figures are from before hydrogen was tethered to the anions in the melt. The channel's gap, which the barrier for electrons subtracts, is unchecked, as are the density, the permittivity and the bonds.", "properties": {}}, "caveats": ["By our own rule, a cell is partly crystallised if its cations' strongest Bragg peak is over half a perfect crystal's. Glassy ones have 0.15 to 0.4 of it, and some lie between.", "The hybrid's gaps of these glasses can miss those of real films by about 2 eV either way. Silica's is 9.9 eV against a measured 8.9 (Afanas'ev and Stesmans, 2000)."], "quench_ps": 13.8, "partly_crystallised": false, "density_g_cm3": 7.739, "optical_permittivity_zz": 4.068, "gap_ev": {"r2scan": 4.394, "hse06": 5.47, "dielectric_dependent_pbe0": 6.183, "dielectric_dependent_pbe0_with_vibrations": 6.016}, "cations": {"Hf": {"anions_around": 6.19, "median_bond_angstrom": 2.093}, "La": {"anions_around": 7.286, "median_bond_angstrom": 2.478}}, "largest_force_left_ev_angstrom": 0.051, "structure_from_learned_potential": {"lattice_angstrom": [[11.287, 0.0, 0.0], [0.0, 11.287, 0.0], [0.0, 0.0, 11.287]], "sites_fractional": [["O", 0.9095, 0.6051, 0.0232], ["O", 0.8384, 0.04, 0.255], ["O", 0.1722, 0.9268, 0.6651], ["O", 0.4644, 0.7658, 0.4684], ["Hf", 0.0098, 0.5834, 0.8734], ["La", 0.4728, 0.6272, 0.021], ["O", 0.6726, 0.134, 0.0814], ["Hf", 0.5282, 0.2345, 0.0597], ["Hf", 0.1251, 0.5162, 0.3589], ["O", 0.1666, 0.2946, 0.0804], ["O", 0.701, 0.0472, 0.4867], ["Hf", 0.2063, 0.4804, 0.0634], ["O", 0.8743, 0.3558, 0.9309], ["O", 0.1392, 0.648, 0.0141], ["O", 0.3073, 0.553, 0.3991], ["Hf", 0.7629, 0.7165, 0.953], ["O", 0.7653, 0.5549, 0.5714], ["O", 0.6842, 0.249, 0.6804], ["Hf", 0.1457, 0.8888, 0.2818], ["La", 0.0148, 0.1975, 0.2745], ["O", 0.9349, 0.8794, 0.552], ["O", 0.3647, 0.6868, 0.6726], ["La", 0.4594, 0.4191, 0.3101], ["O", 0.1807, 0.1552, 0.5744], ["La", 0.2074, 0.8384, 0.9178], ["Hf", 0.2742, 0.1458, 0.0749], ["La", 0.0914, 0.3438, 0.6243], ["O", 0.5591, 0.4559, 0.729], ["Hf", 0.8066, 0.4484, 0.4272], ["O", 0.9757, 0.8188, 0.3125], ["O", 0.1022, 0.4392, 0.9207], ["O", 0.0805, 0.8578, 0.1066], ["O", 0.7113, 0.8266, 0.38], ["Hf", 0.8632, 0.928, 0.3945], ["Hf", 0.3261, 0.8523, 0.6049], ["La", 0.5941, 0.654, 0.6391], ["La", 0.7829, 0.4287, 0.1099], ["O", 0.8308, 0.6322, 0.8131], ["Hf", 0.6901, 0.719, 0.2291], ["O", 0.1444, 0.5505, 0.55], ["O", 0.9787, 0.4897, 0.7221], ["La", 0.7793, 0.4205, 0.7569], ["La", 0.3074, 0.1255, 0.4022], ["Hf", 0.542, 0.3254, 0.588], ["Hf", 0.8084, 0.1706, 0.5807], ["O", 0.4116, 0.9955, 0.5353], ["O", 0.4861, 0.4914, 0.5204], ["O", 0.6707, 0.3228, 0.453], ["O", 0.597, 0.861, 0.6446], ["O", 0.2071, 0.0443, 0.9468], ["O", 0.1067, 0.2267, 0.7999], ["O", 0.7281, 0.5581, 0.3016], ["O", 0.3403, 0.4968, 0.9328], ["O", 0.2405, 0.8171, 0.4462], ["O", 0.4045, 0.8179, 0.0021], ["La", 0.6775, 0.1672, 0.3002], ["Hf", 0.0325, 0.2738, 0.9474], ["O", 0.9285, 0.106, 0.6848], ["O", 0.1982, 0.0689, 0.2154], ["La", 0.9698, 0.6706, 0.6012], ["O", 0.8487, 0.3286, 0.2849], ["O", 0.8851, 0.3318, 0.5583], ["O", 0.1061, 0.01, 0.4039], ["O", 0.3423, 0.5304, 0.1701], ["O", 0.1613, 0.6928, 0.2735], ["O", 0.9597, 0.5454, 0.4158], ["O", 0.9203, 0.1063, 0.4519], ["O", 0.3743, 0.2398, 0.9398], ["O", 0.608, 0.339, 0.1882], ["O", 0.1442, 0.3418, 0.3822], ["O", 0.5239, 0.9978, 0.309], ["O", 0.371, 0.9193, 0.7735], ["O", 0.8382, 0.7729, 0.1344], ["O", 0.9669, 0.1598, 0.0691], ["O", 0.5997, 0.7105, 0.8616], ["O", 0.6325, 0.8533, 0.0982], ["Hf", 0.5685, 0.922, 0.4754], ["Hf", 0.348, 0.7168, 0.3333], ["O", 0.7736, 0.8827, 0.8986], ["O", 0.4415, 0.2638, 0.4503], ["O", 0.0753, 0.7179, 0.7858], ["O", 0.0654, 0.5056, 0.1865], ["Hf", 0.0141, 0.6969, 0.1499], ["O", 0.5051, 0.7142, 0.2341], ["Hf", 0.3201, 0.543, 0.5854], ["Hf", 0.4753, 0.9121, 0.1511], ["La", 0.8379, 0.9968, 0.0566], ["Hf", 0.4296, 0.3767, 0.8339], ["O", 0.4485, 0.2362, 0.7124], ["O", 0.4427, 0.0571, 0.0572], ["O", 0.3196, 0.8632, 0.2302], ["O", 0.573, 0.3686, 0.9502], ["Hf", 0.0492, 0.0227, 0.5786], ["O", 0.3949, 0.2433, 0.1897], ["O", 0.6727, 0.607, 0.0749], ["La", 0.2845, 0.1164, 0.7601], ["La", 0.5612, 0.9113, 0.8467], ["O", 0.2982, 0.4118, 0.6944]]}, "structure_after_r2scan": {"lattice_angstrom": [[11.254, -0.036, 0.312], [-0.036, 11.188, 0.003], [0.312, 0.003, 11.427]], "sites_fractional": [["O", 0.9035, 0.6074, 0.0249], ["O", 0.8202, 0.0422, 0.2614], ["O", 0.1758, 0.929, 0.6798], ["O", 0.4677, 0.7752, 0.4805], ["Hf", 0.0014, 0.5729, 0.8698], ["La", 0.4638, 0.6295, 0.0338], ["O", 0.6713, 0.1437, 0.079], ["Hf", 0.5266, 0.2375, 0.0542], ["Hf", 0.1364, 0.5241, 0.3515], ["O", 0.1592, 0.2942, 0.0769], ["O", 0.7118, 0.052, 0.4848], ["Hf", 0.1984, 0.4809, 0.055], ["O", 0.8749, 0.3582, 0.9337], ["O", 0.1312, 0.6466, 0.0104], ["O", 0.3135, 0.5597, 0.3932], ["Hf", 0.7574, 0.7203, 0.9577], ["O", 0.7695, 0.5513, 0.5685], ["O", 0.7002, 0.2553, 0.6671], ["Hf", 0.138, 0.8974, 0.2617], ["La", 0.0149, 0.2235, 0.2683], ["O", 0.933, 0.875, 0.5503], ["O", 0.3846, 0.6767, 0.6897], ["La", 0.4222, 0.401, 0.3084], ["O", 0.1878, 0.1498, 0.5645], ["La", 0.2018, 0.8343, 0.9147], ["Hf", 0.2699, 0.1463, 0.0693], ["La", 0.0931, 0.3329, 0.626], ["O", 0.5605, 0.4589, 0.7217], ["Hf", 0.8167, 0.4607, 0.4183], ["O", 0.9708, 0.8285, 0.3028], ["O", 0.1035, 0.435, 0.9133], ["O", 0.0753, 0.8565, 0.0957], ["O", 0.7033, 0.8258, 0.3857], ["Hf", 0.8574, 0.931, 0.3979], ["Hf", 0.3357, 0.843, 0.6269], ["La", 0.5973, 0.6573, 0.6399], ["La", 0.7719, 0.433, 0.1087], ["O", 0.8237, 0.6266, 0.8211], ["Hf", 0.6808, 0.7237, 0.234], ["O", 0.1411, 0.5241, 0.5406], ["O", 0.9683, 0.4775, 0.7218], ["La", 0.762, 0.4164, 0.7754], ["La", 0.3156, 0.1032, 0.3941], ["Hf", 0.5485, 0.3262, 0.5777], ["Hf", 0.8239, 0.186, 0.5532], ["O", 0.4067, 0.9937, 0.5477], ["O", 0.4771, 0.4845, 0.5177], ["O", 0.6913, 0.3213, 0.4536], ["O", 0.597, 0.8708, 0.6492], ["O", 0.2086, 0.0423, 0.9479], ["O", 0.1087, 0.2147, 0.8021], ["O", 0.7382, 0.5685, 0.2966], ["O", 0.3414, 0.5043, 0.9302], ["O", 0.2428, 0.7384, 0.5197], ["O", 0.3823, 0.8173, 0.0345], ["La", 0.6618, 0.1758, 0.3], ["Hf", 0.0303, 0.2706, 0.9459], ["O", 0.9402, 0.1306, 0.6598], ["O", 0.176, 0.0743, 0.2126], ["La", 0.9788, 0.6643, 0.5978], ["O", 0.844, 0.3391, 0.2682], ["O", 0.9209, 0.3302, 0.5015], ["O", 0.1477, 0.9604, 0.4245], ["O", 0.3267, 0.5116, 0.165], ["O", 0.1728, 0.71, 0.278], ["O", 0.9668, 0.5644, 0.4053], ["O", 0.9497, 0.0893, 0.435], ["O", 0.3726, 0.2446, 0.9399], ["O", 0.5873, 0.3484, 0.1824], ["O", 0.1725, 0.3499, 0.3503], ["O", 0.525, 0.0029, 0.3168], ["O", 0.3732, 0.9112, 0.79], ["O", 0.8312, 0.7773, 0.136], ["O", 0.9627, 0.1614, 0.0712], ["O", 0.5972, 0.7176, 0.8722], ["O", 0.6265, 0.8572, 0.1009], ["Hf", 0.5709, 0.9311, 0.4828], ["Hf", 0.3429, 0.7335, 0.3591], ["O", 0.7752, 0.8876, 0.9032], ["O", 0.4676, 0.2425, 0.4431], ["O", 0.0762, 0.7034, 0.7802], ["O", 0.062, 0.5159, 0.1875], ["Hf", 0.004, 0.6954, 0.1481], ["O", 0.4933, 0.7204, 0.2445], ["Hf", 0.3148, 0.5542, 0.5837], ["Hf", 0.4694, 0.9164, 0.1564], ["La", 0.8333, 0.9994, 0.0668], ["Hf", 0.4265, 0.3822, 0.8267], ["O", 0.4535, 0.2394, 0.7078], ["O", 0.4457, 0.0542, 0.0487], ["O", 0.322, 0.8944, 0.2747], ["O", 0.5775, 0.368, 0.937], ["Hf", 0.0583, 0.0116, 0.5751], ["O", 0.3879, 0.2239, 0.1894], ["O", 0.662, 0.6128, 0.0815], ["La", 0.2875, 0.1123, 0.7535], ["La", 0.567, 0.9177, 0.8534], ["O", 0.2966, 0.4199, 0.6963]]}, "run_times": ["r²SCAN and HSE06 on the channel in our DFT code, 2 runs (3 to 12 atoms): 24 to 45 s each on 16 vCPUs (AMD EPYC, Intel Xeon).", "melt, quench and vibrations of the glass with PET-MAD, 6 runs (98 atoms): 1,473 to 1,861 s each on 4 vCPUs (AMD EPYC).", "r²SCAN relaxation of the glass in our DFT code, 6 runs (98 atoms): 194 to 507 s each on 16 vCPUs (AMD EPYC, Intel Xeon).", "levels of the glass in our DFT code, once with HSE06 and twice with dielectric-dependent PBE0, 6 runs (98 atoms): 481 to 1,260 s each on 16 vCPUs (AMD EPYC, Intel Xeon).", "melt and quench of the film with PET-MAD, 16 runs (124 atoms): 1,356 to 2,573 s each on 4 vCPUs (AMD EPYC).", "relaxation of the sheet on the film with PET-MAD and D3, 16 runs (160 atoms): 383 to 1,130 s each on 4 vCPUs (AMD EPYC).", "r²SCAN+rVV10 relaxation of the stack in our DFT code, 16 runs (160 atoms): 116 to 248 s each on 16 vCPUs (AMD EPYC, Intel Xeon)."]}